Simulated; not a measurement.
{"formula": "Mn2CoZn", "space_group": "P4mm", "property": "magnetocrystalline anisotropy and orbital moments", "method": {"name": "r²SCAN with spin–orbit coupling, in the projected form, by second variation, summed by tetrahedra", "program": "dft", "known_error": "On 20 ferromagnetic metals in our tests, given their measured structures and orders, it had the measured easy direction for 16 and the anisotropy constant within a factor of two for 10, but another order can reverse its sign. r²SCAN has no unique form for spins that can tilt. On 60 random magnets with small cells, in the DFT code but with smearing, older PAW data and coarser k-meshes, the spin–orbit part in its multicollinear form, which we trust less, differed from the projected form's by a median of 21%, and had the other sign for 6. In the projected form, second variation came within 10% of self-consistent runs for 56 of the 58 of those that had both."}, "notes": ["These values belong to the calculated collinear order, which may well not be the real one, and another order would have others.", "The anisotropy is for 0 K, and includes the dipolar energy. We haven't tested the orbital moments against measurements.", "The remaining notes are on the crystal's structure and ground state.", "r²SCAN puts the magnetic metals Cr, Fe and Co too low in energy beside many of their compounds, so one that has been made can seem unstable, most of all where that element is among its competing phases.", "r²SCAN can give a metal moments that are too large, or that the real one lacks, and can choose the wrong order.", "r²SCAN's large moments on Mn made several metals' volumes over 5% too large in our tests."], "caution": "Some of these results are doubtful; see the notes after them.", "values": {"anisotropy_constant_MJ_per_m3": -0.83, "anisotropy_energy_meV_per_magnetic_atom": -0.09, "easy_plane_at_right_angles_to": "c", "direction_is_clear_of_the_k_point_error": true, "field_that_turns_it_out_of_the_plane_T": 9.4, "spin_magnetisation_T": 0.22, "orbital_moments_μB": {"spins along c": {"Mn1": 0.011, "Mn2": 0.013, "Co": 0.052}, "spins along a": {"Mn1": 0.009, "Mn2": 0.01, "Co": 0.057}}}, "structure": {"cell": {"a": 3.008, "c": 5.759}, "sites": [["Mn", "1a", 0, 0, 0], ["Mn", "1b", 0.5, 0.5, 0.263], ["Co", "1a", 0, 0, 0.4938], ["Zn", "1b", 0.5, 0.5, 0.723]], "relaxed_in": "r²SCAN", "starting_structure": "a calculated one from the Alexandria database"}, "ground_state": {"method": "r²SCAN", "program": "dft", "energy_above_hull_meV_per_atom": 77, "magnetic_order": "ferrimagnetic", "kind_of_order_is_decided_in_this_method": false}, "notes_on_the_results": {"notes": ["In the calculated order, spins are parallel out to 2.51 Å, and opposed in all of the Mn1–Mn2 pairs at 2.61 Å and in all of the Co–Mn1 pairs at 2.84 Å. An element's sites are numbered as they come in the structure. The real crystal's pattern can be another.", "Spin–orbit coupling is added to the collinear state by second variation. In r²SCAN the spin moments within atomic spheres are Mn1 −3.77, Mn2 3.39, Co 1.53 μB. The magnetic atoms are taken to be those of Mn1, Mn2 and Co.", "The spins lie in the plane at right angles to c. Along c they cost 0.090 meV per magnetic atom more, so K = −0.83 MJ/m³, to within about 0.05 from the k-points and how they are summed.", "In meV per magnetic atom, the energy along a less that along c is made of +0.005 from spin–orbit coupling in second variation with smearing, +0.001 from removing the smearing and −0.096 from the dipolar fields between the atoms (without a sample's shape). Half the change in each element's spin–orbit energy is Mn +0.026, Co −0.023, Zn +0.002. That splits what two elements cause together equally between them, and would add up to the first part if second order were exact.", "Orbital moments are means over a site's atoms, projected on orthogonalised (Löwdin) atomic orbitals, in second variation, and positive where parallel to the atom's spin.", "As a magnet it has no easy axis, and so no magnetic hardness.", "The elements' parts nearly cancel, so second variation may be far off a self-consistent result.", "The dipolar part is summed over the spin density of the run without spin–orbit coupling. It leaves out each atom's field on itself, taking an atom to be all the points that lie nearest to it. With touching spheres as the atoms, it would be −0.094 meV per magnetic atom, in place of −0.096.", "In its projected form, r²SCAN sees the spin density only along the direction that is being tested, so a tilt of the spins away from that direction has no exchange field.", "The finest k-mesh has 23,328 points. The directions' energies are summed on it by tetrahedra, which have no smearing but converge more slowly with the k-mesh. The density, the spin and orbital moments and the elements' shares have a Gaussian smearing of 0.1 eV. The PAW data and the cutoff, of 561 eV, are the defaults of the DFT code.", "The remaining notes are on the crystal's structure and ground state.", "The magnetic order is undecided, since the lowest states are too close to rank with confidence."]}, "run_times": {"this_property": ["r²SCAN single point (4 atoms, 864 k-points, spin-polarised): 18 s on 4 vCPUs (Intel Xeon).", "NumPy and SciPy, dipolar sum over the spin density: 2 s on 4 vCPUs (Intel Xeon).", "r²SCAN single point with force-theorem magnetic anisotropy, continued from the converged state, 2 runs (4 atoms, 864 k-points, spin-polarised): 2.2 min (6,912-point k-mesh for the non-self-consistent bands) and 5.6 min (23,328-point k-mesh for the non-self-consistent bands) on 4 vCPUs (Intel Xeon).", "Together these used 33 vCPU-minutes."]}}